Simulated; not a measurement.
{"series": "Ions by the loss of StBu from MMe3(StBu), in the gas", "what_changes": "the central atom, M", "about": "These values are gathered from the members' own records, and the series may have further members that aren't given here. A pair of members is compared in the methods that have both. The methods disagree on it if two put it in opposite orders, each by more than any stated margin, and it's otherwise too close to tell if one is within that margin. Signs are counted likewise. A percentage is null where the mean size is within the margin. Agreement between methods doesn't show that they're right.", "quantities": [{"quantity": "the threshold at 0 K of dissociative attachment, with the electron on what is lost, in eV", "methods_and_checks": ["A threshold is the least energy that an electron has to bring for the parts at rest, with no barrier or resonance calculated, and a negative one means that the step gives out energy. Single points in PySCF, in a triple-zeta basis with diffuse functions (quadruple zeta for CCSD(T)), on ωB97X-D3(BJ) structures, with a shared spin–orbit shift and, unless the value is vertical, zero-point energy. A member may never have been made. Each ion has the lowest form that any start reached. Other isomers weren't searched for, and may lie lower. Thresholds of attachment aren't checked against measurements."], "members": [{"member": "e⁻ + SiMe3(StBu) → SiMe3 + StBu⁻", "ωB97M-V": 1.88, "PBE0-D3(BJ)": 1.8, "r²SCAN-D4": 1.68, "B2GP-PLYP-D3(BJ)": 1.84, "CCSD(T)": 1.8}, {"member": "e⁻ + GeMe3(StBu) → GeMe3 + StBu⁻", "ωB97M-V": 1.35, "PBE0-D3(BJ)": 1.41, "r²SCAN-D4": 1.29, "B2GP-PLYP-D3(BJ)": 1.45}], "agreement": {"margin": 0.05, "all methods": {"on_each_member's_sign": {"agree": 2, "disagree": 0}, "on_each_pair's_order": {"agree": 1, "disagree": 0}}, "PBE0-D3(BJ) against ωB97M-V": {"on_each_member's_sign": {"agree": 2, "disagree": 0}, "on_each_pair's_order": {"agree": 1, "disagree": 0}, "mean_difference": -0.01, "mean_absolute_difference_as_percent_of_the_mean_size": 4.3, "mean_absolute_difference_in_changes_between_members_as_percent_of_their_mean_size": 26.4}, "r²SCAN-D4 against ωB97M-V": {"on_each_member's_sign": {"agree": 2, "disagree": 0}, "on_each_pair's_order": {"agree": 1, "disagree": 0}, "mean_difference": -0.13, "mean_absolute_difference_as_percent_of_the_mean_size": 8.0, "mean_absolute_difference_in_changes_between_members_as_percent_of_their_mean_size": 26.4}, "B2GP-PLYP-D3(BJ) against ωB97M-V": {"on_each_member's_sign": {"agree": 2, "disagree": 0}, "on_each_pair's_order": {"agree": 1, "disagree": 0}, "mean_difference": 0.03, "mean_absolute_difference_as_percent_of_the_mean_size": 4.3, "mean_absolute_difference_in_changes_between_members_as_percent_of_their_mean_size": 26.4}}}, {"quantity": "the threshold at 0 K of dissociative ionisation, in eV", "methods_and_checks": ["A threshold is the least energy that an electron has to bring for the parts at rest, with no barrier or resonance calculated, and a negative one means that the step gives out energy. Single points in PySCF, in a triple-zeta basis with diffuse functions (quadruple zeta for CCSD(T)), on ωB97X-D3(BJ) structures, with a shared spin–orbit shift and, unless the value is vertical, zero-point energy. A member may never have been made. Each ion has the lowest form that any start reached. Other isomers weren't searched for, and may lie lower. The check that follows covers only the members that are marked as within it. On 16 measured thresholds of dissociative ionisation (of halomethanes, three hydrides and three carbonyls), ωB97M-V is off by a mean of 0.25 eV (2.1%), which passes the limit of 3% that was set beforehand, as do its trends."], "members": [{"member": "e⁻ + SiMe3(StBu) → SiMe3⁺ + StBu + 2 e⁻", "ωB97M-V": 9.97, "PBE0-D3(BJ)": 9.96, "r²SCAN-D4": 9.93, "B2GP-PLYP-D3(BJ)": 9.97, "CCSD(T)": 10.13}, {"member": "e⁻ + GeMe3(StBu) → GeMe3⁺ + StBu + 2 e⁻", "ωB97M-V": 9.63, "PBE0-D3(BJ)": 9.59, "r²SCAN-D4": 9.61, "B2GP-PLYP-D3(BJ)": 9.67}], "agreement": {"margin": 0.05, "all methods": {"on_each_member's_sign": {"agree": 2, "disagree": 0}, "on_each_pair's_order": {"agree": 1, "disagree": 0}}, "PBE0-D3(BJ) against ωB97M-V": {"on_each_member's_sign": {"agree": 2, "disagree": 0}, "on_each_pair's_order": {"agree": 1, "disagree": 0}, "mean_difference": -0.025, "mean_absolute_difference_as_percent_of_the_mean_size": 0.3, "mean_absolute_difference_in_changes_between_members_as_percent_of_their_mean_size": 8.8}, "r²SCAN-D4 against ωB97M-V": {"on_each_member's_sign": {"agree": 2, "disagree": 0}, "on_each_pair's_order": {"agree": 1, "disagree": 0}, "mean_difference": -0.03, "mean_absolute_difference_as_percent_of_the_mean_size": 0.3, "mean_absolute_difference_in_changes_between_members_as_percent_of_their_mean_size": 5.9}, "B2GP-PLYP-D3(BJ) against ωB97M-V": {"on_each_member's_sign": {"agree": 2, "disagree": 0}, "on_each_pair's_order": {"agree": 1, "disagree": 0}, "mean_difference": 0.02, "mean_absolute_difference_as_percent_of_the_mean_size": 0.2, "mean_absolute_difference_in_changes_between_members_as_percent_of_their_mean_size": 11.8}}}, {"quantity": "the threshold at 0 K of dissociative attachment, with the electron on what remains, in eV", "methods_and_checks": ["A threshold is the least energy that an electron has to bring for the parts at rest, with no barrier or resonance calculated, and a negative one means that the step gives out energy. Single points in PySCF, in a triple-zeta basis with diffuse functions (quadruple zeta for CCSD(T)), on ωB97X-D3(BJ) structures, with a shared spin–orbit shift and, unless the value is vertical, zero-point energy. A member may never have been made. Each ion has the lowest form that any start reached. Other isomers weren't searched for, and may lie lower. Thresholds of attachment aren't checked against measurements."], "members": [{"member": "e⁻ + SiMe3(StBu) → SiMe3⁻ + StBu", "ωB97M-V": 3.0, "PBE0-D3(BJ)": 3.01, "r²SCAN-D4": 2.95, "B2GP-PLYP-D3(BJ)": 3.03, "CCSD(T)": 2.96}, {"member": "e⁻ + GeMe3(StBu) → GeMe3⁻ + StBu", "ωB97M-V": 2.18, "PBE0-D3(BJ)": 2.23, "r²SCAN-D4": 2.11, "B2GP-PLYP-D3(BJ)": 2.26}], "agreement": {"margin": 0.05, "all methods": {"on_each_member's_sign": {"agree": 2, "disagree": 0}, "on_each_pair's_order": {"agree": 1, "disagree": 0}}, "PBE0-D3(BJ) against ωB97M-V": {"on_each_member's_sign": {"agree": 2, "disagree": 0}, "on_each_pair's_order": {"agree": 1, "disagree": 0}, "mean_difference": 0.03, "mean_absolute_difference_as_percent_of_the_mean_size": 1.2, "mean_absolute_difference_in_changes_between_members_as_percent_of_their_mean_size": 4.9}, "r²SCAN-D4 against ωB97M-V": {"on_each_member's_sign": {"agree": 2, "disagree": 0}, "on_each_pair's_order": {"agree": 1, "disagree": 0}, "mean_difference": -0.06, "mean_absolute_difference_as_percent_of_the_mean_size": 2.3, "mean_absolute_difference_in_changes_between_members_as_percent_of_their_mean_size": 2.4}, "B2GP-PLYP-D3(BJ) against ωB97M-V": {"on_each_member's_sign": {"agree": 2, "disagree": 0}, "on_each_pair's_order": {"agree": 1, "disagree": 0}, "mean_difference": 0.055, "mean_absolute_difference_as_percent_of_the_mean_size": 2.1, "mean_absolute_difference_in_changes_between_members_as_percent_of_their_mean_size": 6.1}}}]}